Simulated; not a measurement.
{"formula": "La4Ir2In5", "space_group": "P2/m", "property": "Bader charges", "method": {"name": "r²SCAN, with Bader's analysis of the density", "program": "our DFT code", "known_error": "In our tests on over 100 crystals, our DFT code's and VASP's mean charges of an element differed by 0.01 e in the median, and by about 0.3 e at most, in perchlorates, where our DFT code's match a calculation with all the electrons."}, "notes": ["Sites are numbered by element in the order of the structure's list, and are given only where an element's atoms differ by 0.05 e or more.", "A Bader charge is not an oxidation state: in a salt it's usually smaller, and in an alloy it also counts how the atoms share the space.", "Our own script averages the atoms' charges, and gives any maximum of the density on a bond between two like atoms of a non-metal or metalloid to those atoms.", "Electrons between the atoms, as in an electride, count as an atom's unless the density has a maximum there.", "The values leave out spin–orbit coupling."], "values": {"mean_charges_e": {"La": 1.38, "Ir": -1.54, "In": -0.48}, "charges_of_unlike_sites_e": {"La1": 1.42, "La2": 1.33}, "mean_basin_volumes_Å3": {"La": 23.2, "Ir": 26.0, "In": 31.3}}, "structure": {"cell": {"a": 7.912, "b": 3.881, "c": 9.828, "beta": 93.77}, "sites": [["La", "2m", 0.2792, 0, 0.5535], ["La", "2m", 0.3303, 0, 0.1498], ["Ir", "2n", 0.4191, 0.5, 0.3556], ["In", "1b", 0, 0.5, 0], ["In", "2n", 0.0473, 0.5, 0.318], ["In", "2n", 0.3157, 0.5, 0.8444]], "relaxed_in": "r²SCAN", "starting_structure": "a calculated one from the Alexandria database"}, "ground_state": {"method": "r²SCAN", "program": "our DFT code", "energy_above_hull_meV_per_atom": 71, "magnetic_order": "none"}, "run_times": {"this_property": ["Our DFT code, r²SCAN single point with Bader charges (11 atoms, 300 k-points): 20 s on 16 vCPUs (AMD EPYC)."]}}